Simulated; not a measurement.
{"film": "amorphous Ga–Zn oxide (Ga:Zn = 1:5)", "defect": "none", "method": "Plane-wave PAW DFT in VASP 6.6.1, with the potentials In_d, Ga_d_GW, Zn, O and H, at 450 eV, in a periodic amorphous cell of about 72 metal atoms, made self-consistent at the one k-point (¼, ¼, ¼). Each run begins with a rough one in PBEsol, which in a charged cell gives a BRMIX warning, as it starts from neutral atoms. Every run is a single point at a structure that r²SCAN relaxed in our DFT code, in a cell that a learned potential had quenched. The O K edge is the absorption of X-rays by one O's 1s electron, in the dipole approximation, as the mean of three polarisations. The cell is made self-consistent, without spin, with a whole 1s electron or half of one taken from that O and from the cell, in the meta-GGA r²SCAN or LAK. With that density held, the empty levels are found at four special k-points. A line's energy is its level, plus the cost in total energy of the whole hole in the same functional, plus one constant for each method, which puts crystalline ZnO's highest peak at 537.6 eV, the median of seven published spectra, which span 1.1 eV. Lines are Gaussians, 1 eV wide at half height, and there are no vibrations or excitations of a second electron. Everything is for 528 to 548 eV. The edge is where the cross-section first reaches 0.25 Mb, the mean energy is weighted by it, and a peak is a maximum that stands out by 3% of the highest. An initial-state shift is the depth of r²SCAN's 1s level with no hole, less the mean in the perfect cell. The O were drawn at random. In, Ga and Zn count as bonded to O within 2.65, 2.35 and 2.5 Å, and to H within 2.45, 2.2 and 2.25, and H to O within 1.3.", "film's_making": "The film is modelled by 7 cubic, periodic and stoichiometric cells of 150 atoms, with no surface and no hydrogen of their own. A learned potential cooled each from a melt, at 30 K/ps from 1,900 to 700 K, at no pressure. Most compositions were cooled more slowly, but those like this one then tend to crystallise. 1 more of this film's cells was dropped for beginning to crystallise. r²SCAN relaxed the cells to zero pressure, though a cube keeps a shear stress of about 1 GPa, and aged them: it put a vacancy (neutral, and +2) or a proton at each O, or a hydride beside each metal atom, relaxed, undid that and relaxed again, and kept any form that was over 0.04 eV lower with no O–O or metal–metal bond. A wider search can still find lower ones. A sputtered or ALD film isn't made so, and its structure may differ.", "known_errors": "At three sites in r²SCAN with a whole hole, a 3×3×3 mesh in place of the four k-points changed the cross-section by 1% on average, and moved the edge and peaks by at most 0.1 eV, though a faint peak can come or go. No larger cell was tried, and no second code has repeated a spectrum.", "lab_check": "Six measured peaks of crystalline β-Ga₂O₃, In₂O₃ and Mg(OH)₂ were compared with our nearest ones. On the scale that we had fixed beforehand, from the highest peaks of ZnO and MgO, r²SCAN's with a whole hole were 1.0 eV off on average, or 30% of the peaks' spacing, which misses our bar of 15%. That matched different peaks of MgO, so after seeing the spectra we set the scale here on ZnO alone. On it the miss is 0.5 eV (15%) with a whole hole in either functional, which is no fresh test. Half a hole does as well on the oxides, but gives no separate first peak in the hydroxide. The heights weren't checked, and we found no measured spectrum of a film like these or of a defect.", "summary_of": "O K edges", "density_g/cm³": 5.27, "cells": 7, "the edge of an O drawn at random, in eV": {"values": 56, "mean": {"r²SCAN, whole hole": 532.28, "r²SCAN, half a hole": 532.18, "LAK, whole hole": 532.16}, "standard_deviation": {"r²SCAN, whole hole": 0.3, "r²SCAN, half a hole": 0.34, "LAK, whole hole": 0.31}, "least": {"r²SCAN, whole hole": 531.44, "r²SCAN, half a hole": 531.26, "LAK, whole hole": 531.35}, "most": {"r²SCAN, whole hole": 532.94, "r²SCAN, half a hole": 532.94, "LAK, whole hole": 532.87}, "mean_by_the_atom's_neighbours,_or_for_a_hydroxyl's_H_by_its_O's": {"Ga2Zn (3 values)": {"r²SCAN, whole hole": 532.5, "r²SCAN, half a hole": 532.59, "LAK, whole hole": 532.42}, "GaZn2 (6 values)": {"r²SCAN, whole hole": 532.19, "r²SCAN, half a hole": 532.16, "LAK, whole hole": 532.06}, "GaZn3 (22 values)": {"r²SCAN, whole hole": 532.43, "r²SCAN, half a hole": 532.34, "LAK, whole hole": 532.33}, "Zn4 (24 values)": {"r²SCAN, whole hole": 532.1, "r²SCAN, half a hole": 531.95, "LAK, whole hole": 531.98}}}, "the mean energy of an O drawn at random, in eV": {"values": 56, "mean": {"r²SCAN, whole hole": 538.62, "r²SCAN, half a hole": 538.92, "LAK, whole hole": 538.55}, "standard_deviation": {"r²SCAN, whole hole": 0.22, "r²SCAN, half a hole": 0.26, "LAK, whole hole": 0.22}, "least": {"r²SCAN, whole hole": 538.2, "r²SCAN, half a hole": 538.36, "LAK, whole hole": 538.16}, "most": {"r²SCAN, whole hole": 539.12, "r²SCAN, half a hole": 539.5, "LAK, whole hole": 539.1}, "mean_by_the_atom's_neighbours,_or_for_a_hydroxyl's_H_by_its_O's": {"Ga2Zn (3 values)": {"r²SCAN, whole hole": 538.89, "r²SCAN, half a hole": 539.32, "LAK, whole hole": 538.83}, "GaZn2 (6 values)": {"r²SCAN, whole hole": 538.7, "r²SCAN, half a hole": 539.04, "LAK, whole hole": 538.63}, "GaZn3 (22 values)": {"r²SCAN, whole hole": 538.62, "r²SCAN, half a hole": 538.95, "LAK, whole hole": 538.56}, "Zn4 (24 values)": {"r²SCAN, whole hole": 538.55, "r²SCAN, half a hole": 538.8, "LAK, whole hole": 538.48}}}, "film's_spectrum,_as_the_mean_of_56_O": {"cross-section_in_Mb_at_every_0.5_eV_from_528_eV": {"r²SCAN, whole hole": "0.00 0.00 0.00 0.00 0.00 0.00 0.02 0.07 0.18 0.36 0.58 0.78 0.92 0.99 1.00 0.98 0.93 0.91 0.91 0.88 0.81 0.71 0.62 0.56 0.51 0.48 0.46 0.43 0.42 0.41 0.40 0.39 0.38 0.37 0.36 0.36 0.35 0.35 0.35 0.36 0.35", "r²SCAN, half a hole": "0.00 0.00 0.00 0.00 0.00 0.02 0.05 0.12 0.22 0.36 0.51 0.67 0.80 0.91 0.99 1.01 1.02 1.05 1.10 1.11 1.03 0.93 0.83 0.75 0.68 0.64 0.60 0.57 0.54 0.52 0.50 0.48 0.47 0.45 0.44 0.42 0.41 0.41 0.41 0.40 0.39", "LAK, whole hole": "0.00 0.00 0.00 0.00 0.00 0.01 0.03 0.09 0.22 0.40 0.61 0.79 0.91 0.96 0.96 0.94 0.89 0.87 0.87 0.84 0.77 0.67 0.59 0.53 0.49 0.46 0.44 0.42 0.41 0.40 0.39 0.38 0.37 0.36 0.36 0.35 0.35 0.34 0.35 0.35 0.35"}, "peaks_in_eV_(and_Mb)": {"r²SCAN, whole hole": "534.9 (1.00)", "r²SCAN, half a hole": "537.3 (1.12)", "LAK, whole hole": "534.8 (0.96)"}, "edge_eV": {"r²SCAN, whole hole": 532.22, "r²SCAN, half a hole": 532.12, "LAK, whole hole": 532.1}, "mean_energy_eV": {"r²SCAN, whole hole": 538.62, "r²SCAN, half a hole": 538.92, "LAK, whole hole": 538.55}}}